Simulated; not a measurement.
{"formula": "Ba2Ta2O7", "space_group": "Cmcm", "property": "electronic permittivity and Born charges", "method": {"name": "HSE06 perturbation theory, with the ions held, on the structure from r²SCAN", "program": "our DFT code", "known_error": "In our tests of HSE06 on 19 crystals without moments, the electronic permittivity was typically 2% from the measured one, and at worst 35% too low."}, "notes": ["The indices and the reflectance, at normal incidence, hold well below the gap and above the vibrations, and the polarisability is by Clausius and Mossotti's relation. A single permittivity is a mean over directions, and the single index and the reflectance follow from the mean electronic permittivity. The principal indices are listed lowest first, and the birefringence is their spread.", "Tensors have x along a and y in the plane of a and b, and a Born tensor is that of the atom at its site's listed position, with a row for each direction of the field. An element's sites are numbered in the structure's order.", "The structure's stability wasn't tested in HSE06.", "The values leave out spin–orbit coupling.", "The remaining notes are on the crystal's structure and ground state.", "In a wide-gap oxide of Ti, V, Nb, Ta, Mo or W, the gap in r²SCAN is typically 0 to 15% below the measured edge of absorption, by our tests."], "caution": "The crystal's structure or ground state is in some doubt; see the notes after the results.", "values": {"electronic_permittivity": 4.08, "refractive_index": 2.02, "principal_refractive_indices": [1.954, 2.04, 2.066], "birefringence": 0.111, "reflectance_below_the_gap": 0.114, "electronic_polarisability_Å3_per_formula_unit": 19.7, "electronic_permittivity_tensor": [[4.16, 0, 0], [0, 3.82, 0], [0, 0, 4.27]], "born_charges_e": [{"site": "Ba1", "mean": 2.95, "tensor": [[2.93, 0, 0], [0, 2.8, 0], [0, 0, 3.11]]}, {"site": "Ba2", "mean": 2.63, "tensor": [[2.72, 0, 0], [0, 2.36, 0], [0, 0, 2.8]]}, {"site": "Ta1", "mean": 6.45, "tensor": [[6.89, 0, 0], [0, 6.07, 0], [0, 0, 6.38]]}, {"site": "Ta2", "mean": 6.93, "tensor": [[7.37, 0, 0], [0, 5.63, 0], [0, 0, 7.79]]}, {"site": "O1", "mean": -2.84, "tensor": [[-2.08, 0, 0], [0, -2.92, 1.26], [0, 1.51, -3.51]]}, {"site": "O2", "mean": -2.92, "tensor": [[-5.56, 0, 0], [0, -1.39, 0], [0, 0, -1.81]]}, {"site": "O3", "mean": -2.79, "tensor": [[-5.26, 0, 0], [0, -1.73, 0], [0, 0, -1.37]]}, {"site": "O4", "mean": -2.76, "tensor": [[-1.69, 0, 0], [0, -2.87, 1.63], [0, 1.78, -3.71]]}, {"site": "O5", "mean": -2.45, "tensor": [[-1.81, 0, 0], [0, -2.55, 0.99], [0, 1.05, -2.98]]}]}, "structure": {"cell": {"a": 4.042, "b": 27.36, "c": 5.882}, "sites": [["Ba", "4c", 0, 0.2963, 0.25], ["Ba", "4c", 0, 0.5528, 0.25], ["Ta", "4c", 0, 0.1615, 0.25], ["Ta", "4c", 0, 0.9436, 0.25], ["O", "4a", 0, 0, 0], ["O", "4c", 0, 0.4501, 0.25], ["O", "4c", 0, 0.6519, 0.25], ["O", "8f", 0, 0.1012, 0.5023], ["O", "8f", 0, 0.2071, 0.0219]], "relaxed_in": "r²SCAN", "starting_structure": "a calculated one from the Materials Project"}, "ground_state": {"method": "r²SCAN", "program": "our DFT code", "energy_above_hull_meV_per_atom": 14, "magnetic_order": "none"}, "notes_on_the_results": {"notes": ["The field's k-mesh was a little too coarse. So the response is corrected by two thirds of the change that r²SCAN shows from that mesh to a converged one, since HSE06's electronic permittivity changed by about that share in our tests. Uncorrected, its mean is 4.07.", "The remaining notes are on the crystal's structure and ground state.", "Only estimates put some other structures of this formula higher, so one may still be lower. They rest partly on a stored DFT result in VASP's r²SCAN, shifted by a fit to the scale of our DFT code's r²SCAN, and partly on a structure that a learned potential relaxed, and DFT didn't."]}, "run_times": {"this_property": ["Our DFT code, HSE06 single point (22 atoms, 15 k-points): 52 s on 16 vCPUs (Intel Xeon).", "Our DFT code, HSE06 DFPT permittivity and Born charges with their ground state (22 atoms, 15 k-points): 12 min on 16 vCPUs (AMD EPYC).", "Our DFT code, r²SCAN DFPT permittivity and Born charges with their ground state, 2 runs (22 atoms): 62 s (15 k-points) and 8.5 min (40 k-points, 384-point k-mesh for the field's response in a reduced basis) on 16 vCPUs.", "Together these used 6.0 vCPU-hours."]}}